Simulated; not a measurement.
{"formula": "In5Cl4F3", "space_group": "C2/m", "property": "refractive index and optical absorption", "method": {"name": "r²SCAN+rVV10 by independent particles, moved to HSE06's gap, without excitons, local fields, phonons or spin–orbit coupling", "program": "dft", "known_error": "In our tests on 54 crystals with direct gaps over 1.2 eV, it missed the refractive index measured below the gap by 3% on average, while Abbe numbers were about a quarter too high, and absorption near the edge was often only half the measured."}, "notes": ["Local fields would lower the index and the absorption most for light polarised perpendicular to its layers. In our tests on four layered semiconductors, that index less the one within the layers was 0.2 to 0.6 too high, so a large birefringence may be half the real one, and a small one many times too small or of the wrong sign.", "The onsets share the error of HSE06's gap. In our tests on 31 oxides and halides of Zn, Cd, Ga, In, Ge, Sn or Sb, HSE06's gap was nearly always narrower than the measured one, by 0.55 eV on average.", "The remaining notes are on the crystal's structure and ground state.", "The gap of a halide in r²SCAN+rVV10 is typically 25 to 35% too narrow, by our tests."], "caution": "The crystal's structure or ground state is in some doubt; see the notes after the results.", "values": {"refractive_index_at_long_wavelengths": 2.12, "electronic_permittivity": 4.52, "refractive_index_at_589_nm": 2.28, "refractive_index_at_589_nm_by_polarisation": {"along b": 2.22, "at 52° from c": 2.25, "at 11° from a": 2.36}, "birefringence_at_long_wavelengths": 0.096, "birefringence_at_589_nm": 0.139, "abbe_number": null, "onset_of_direct_absorption_at_1_per_μm_eV": 2.63, "onset_above_band_gap_eV": 0.14, "onset_of_direct_absorption_at_10_per_μm_eV": 3.42, "direct_absorption_at_589_nm_per_μm": 0, "efficiency_of_an_ideal_solar_cell_0.5_μm_thick_by_direct_absorption_percent": 9.4}, "structure": {"cell": {"a": 15.032, "b": 4.238, "c": 12.536, "beta": 131.31}, "sites": [["In", "2a", 0, 0, 0], ["In", "4i", 0.3408, 0, 0.2919], ["In", "4i", 0.4142, 0, 0.6923], ["Cl", "4i", 0.1281, 0, 0.9456], ["Cl", "4i", 0.148, 0, 0.534], ["F", "2b", 0, 0.5, 0], ["F", "4i", 0.152, 0, 0.2184]], "relaxed_in": "r²SCAN+rVV10", "starting_structure": "a calculated one from the Alexandria database"}, "ground_state": {"method": "r²SCAN+rVV10", "program": "dft", "energy_above_hull_meV_per_atom": 47, "magnetic_order": "none"}, "notes_on_the_results": {"notes": ["Every transition is moved up by 0.47 eV, which makes the least direct gap 2.55 eV, as in HSE06. The band gap in HSE06 is 2.49 eV, and without phonons nothing is absorbed between the two.", "The transition across r²SCAN+rVV10's least direct gap, at Γ, is forbidden or nearly so: its Kane energy 2|p|²/m is under 0.01 eV. The first transition at that point whose mean Kane energy is 1 eV or more lies 0.38 eV higher.", "Some polarisation reaches 1 per μm at 2.61 eV, and at 3.37 eV all of them do, a spread of 0.76 eV. The first polarisation lies at 19° from a and the last along b, 90° apart.", "Up to 10 eV, the mean ε₂, smoothed by 0.1 eV, has peaks of 5.6 at 4.7 eV, 6.9 at 5.5 eV and 5.2 at 6.4 eV.", "The mean index rises by 0.1835 from 656 to 486 nm, for an Abbe number of 7.0, which doesn't count, since the crystal absorbs at or near those wavelengths.", "Sunlight (AM1.5G) offers 6.3 mA/cm² above the band gap of 2.49 eV, of which a film 500 nm thick on a mirror, with no reflection at its front, absorbs 4.7 by direct transitions. With only the radiative loss of a perfect absorber with that gap, a film's efficiency would be 9.4%.", "The remaining notes are on the crystal's structure and ground state.", "The crystal's relaxation moved far from the starting structure."]}, "run_times": {"this_property": ["HSE06 single point with band energies (12 atoms, 36 k-points, bands at 6 k-points): 28 s on 16 vCPUs (Intel Xeon).", "r²SCAN+rVV10 single point with independent-particle optics (12 atoms, 81 k-points, 112 bands, k·p interpolation between the k-points): 92 s on 4 vCPUs (Intel Xeon).", "r²SCAN+rVV10 single point with independent-particle optics (12 atoms, 81 k-points, 1 k-point for the optics, 22 empty bands): 34 s on 4 vCPUs (Intel Xeon).", "Together these used 16 vCPU-minutes."]}}